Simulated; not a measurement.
{"formula": "CaCrP2O7", "space_group": "P-1", "property": "dielectric response", "method": {"name": "r²SCAN+U (U = 1 eV on Cr) finite displacements for the vibrations and the Born charges, by forces and Berry phases, and HSE06 perturbation theory for the electronic permittivity, at 0 K, in its magnetic order", "program": "dft", "known_error": "In our tests of this method on magnetic insulators in which HSE06 gave a value, most of them with a U, the electronic permittivity was typically 5% from the measured one (12 crystals, whose mean errors reached 10%), and the static one typically 7% (15, many measured at room temperature, whose mean errors reached 21%)."}, "notes": ["Perturbation theory here doesn't take r²SCAN with spin, so the electronic permittivity is HSE06's, on the same structure.", "The indices and the reflectance, at normal incidence, hold well below the gap and above the vibrations, and the polarisability is by Clausius and Mossotti's relation. A single permittivity is a mean over directions, and the single index and the reflectance follow from the mean electronic permittivity. The principal indices are listed lowest first, and the birefringence is their spread.", "Tensors have x along a and y in the plane of a and b, and a Born tensor is that of the atom at its site's listed position, with a row for each direction of the field. An element's sites are numbered in the structure's order.", "The listed frequencies are harmonic, at Γ and transverse, with each degenerate set given once. Stability away from Γ wasn't calculated.", "The remaining notes are on the crystal's structure and ground state.", "In our tests on oxides, the gap in r²SCAN with a U missed measured ones by 0.5 eV on average, and was about as often too wide as too narrow.", "r²SCAN+U can choose the wrong magnetic order, or give one to a crystal that really has none."], "structure": {"cell": {"a": 6.239, "b": 6.467, "c": 7.058, "alpha": 82.7, "beta": 88.43, "gamma": 68.1}, "sites": [["Ca", "2i", 0.2152, 0.2637, 0.3829], ["Cr", "2i", 0.2309, 0.8855, 0.836], ["P", "2i", 0.2638, 0.7747, 0.3739], ["P", "2i", 0.3319, 0.3493, 0.8822], ["O", "2i", 0.103, 0.988, 0.2534], ["O", "2i", 0.1458, 0.6207, 0.4585], ["O", "2i", 0.1639, 0.5911, 0.8713], ["O", "2i", 0.2477, 0.1986, 0.7831], ["O", "2i", 0.3865, 0.8498, 0.5186], ["O", "2i", 0.4257, 0.2486, 0.0852], ["O", "2i", 0.4479, 0.6307, 0.2345]], "relaxed_in": "r²SCAN+U (U = 1 eV on Cr)", "starting_structure": "a measured one from the Crystallography Open Database"}, "values": {"static_permittivity": 7.59, "electronic_permittivity": 2.83, "ionic_permittivity": 4.76, "refractive_index": 1.68, "principal_refractive_indices": [1.668, 1.681, 1.698], "birefringence": 0.03, "reflectance_below_the_gap": 0.065, "electronic_polarisability_Å3_per_formula_unit": 11.9, "static_permittivity_tensor": [[7.04, -0.43, 0.57], [-0.43, 6.64, -0.4], [0.57, -0.4, 9.09]], "electronic_permittivity_tensor": [[2.81, 0.01, 0.02], [0.01, 2.88, 0.01], [0.02, 0.01, 2.8]], "born_charges_e": [{"site": "Ca", "mean": 2.54, "tensor": [[2.66, 0.09, 0.02], [0.07, 2.56, 0.08], [-0.07, 0.08, 2.4]]}, {"site": "Cr", "mean": 2.26, "tensor": [[2.39, 0.11, 0.22], [0.11, 2.52, -0.21], [0.36, -0.18, 1.88]]}, {"site": "P1", "mean": 3.6, "tensor": [[3.54, -0.44, -0.13], [0.16, 3.59, -0.09], [0.05, 0.13, 3.65]]}, {"site": "P2", "mean": 3.71, "tensor": [[3.51, 0.2, 0.27], [-0.25, 3.95, 0.23], [-0.11, -0.19, 3.67]]}, {"site": "O1", "mean": -1.76, "tensor": [[-1.76, 0.55, -0.48], [0.37, -1.9, 0.42], [-0.47, 0.43, -1.61]]}, {"site": "O2", "mean": -1.69, "tensor": [[-1.88, -0.38, 0.33], [-0.47, -1.84, 0.16], [0.39, 0.18, -1.36]]}, {"site": "O3", "mean": -1.68, "tensor": [[-1.3, 0.09, -0.09], [0.07, -2.66, 0.17], [-0.06, 0.14, -1.09]]}, {"site": "O4", "mean": -1.68, "tensor": [[-1.63, -0.83, -0.37], [-0.69, -2.07, -0.29], [-0.17, -0.13, -1.33]]}, {"site": "O5", "mean": -1.74, "tensor": [[-1.75, -0.12, -0.38], [-0.15, -1.45, -0.21], [-0.48, -0.3, -2.02]]}, {"site": "O6", "mean": -1.71, "tensor": [[-1.6, 0.24, -0.34], [0.31, -1.27, 0.27], [-0.39, 0.36, -2.25]]}, {"site": "O7", "mean": -1.86, "tensor": [[-2.19, 0.5, 0.96], [0.48, -1.44, -0.52], [0.96, -0.52, -1.95]]}], "infrared_active_frequencies_cm-1": [111, 114, 154, 171, 198, 203, 218, 228, 244, 298, 321, 321, 346, 377, 408, 447, 477, 522, 533, 540, 568, 607, 731, 938, 1023, 1041, 1064, 1122, 1132, 1154], "permittivity_that_each_adds": [0.4, 0.34, 0.37, 0.73, 0.17, 0.3, 0.08, 0.24, 0.17, 0.16, 0.22, 0.19, 0.03, 0.17, 0.05, 0.02, 0.03, 0.05, 0.06, 0.29, 0.03, 0.02, 0.03, 0.15, 0.02, 0.09, 0.14, 0.13, 0.03, 0.04], "other_optical_frequencies_cm-1": [71, 104, 114, 132, 136, 150, 180, 185, 196, 220, 240, 246, 284, 308, 328, 361, 366, 392, 440, 464, 532, 547, 565, 580, 612, 737, 942, 1026, 1046, 1083, 1090, 1127, 1173], "highest_polar_longitudinal_frequency_cm-1": 1244}, "ground_state": {"method": "r²SCAN+U", "program": "dft", "energy_above_hull_meV_per_atom": 15, "magnetic_order": "antiferromagnetic"}, "notes_on_the_results": {"notes": ["Of the 4.76 that the ions add to the mean permittivity, 0.73 comes from the vibration at 171 cm⁻¹ (kinetic energy 62% Cr and 26% O) and 0.40 from that at 111 cm⁻¹ (49% O and 32% Ca). The polar vibrations' mean frequency, weighted by what each adds and taken over inverse squares, is 191 cm⁻¹.", "The lowest optical vibration's kinetic energy is 64% O, 20% Cr and 12% Ca, and the highest one's 57% O and 42% P.", "The structure's symmetry forbids piezoelectricity.", "For comparison, the crystal was relaxed again and calculated wholly in PBEsol, with a U of 2.8 eV on Cr. Its volume there is 0.2% smaller. That gives a mean electronic permittivity of 3.15 and a static one of 8.31, with the lowest vibration at 67 cm⁻¹. That relaxation, and any run in PBEsol with phonons or Berry phases, count in this record's times, but not in its values."]}, "run_times": {"this_property": ["r²SCAN+U finite-difference Γ-point phonons with their ground state (44 atoms, 32 k-points, spin-polarised): 4.0 h on 16 vCPUs (Intel Xeon).", "r²SCAN+U single point with Berry-phase polarisation, 67 runs (44 atoms, 50 k-points, spin-polarised): 3.5 to 7.9 min each on 16 vCPUs, summing to 5.6 h.", "HSE06 single point (44 atoms, 12 k-points, spin-polarised): 10 min on 16 vCPUs (AMD EPYC).", "HSE06 DFPT permittivity and Born charges with their ground state (44 atoms, 12 k-points, spin-polarised): 30 min on 32 vCPUs (AMD EPYC).", "PBEsol+U single point, 3 runs (44 atoms, spin-polarised): from 14 s (24 k-points) to 39 s (96 k-points) on 16 vCPUs (AMD EPYC), summing to 76 s.", "PBEsol+U search for the lowest filling of the orbitals (44 atoms, 6 k-points, spin-polarised, light settings): 13 s on 4 vCPUs (AMD EPYC).", "PBEsol+U relaxation (44 atoms, 24 k-points, spin-polarised, 9 steps): 34 s on 16 vCPUs (AMD EPYC).", "PBEsol+U single point with band energies, 2 runs (44 atoms, 96 k-points, spin-polarised): 61 s (bands at 45 k-points) and 75 s (bands at 82 k-points) on 16 vCPUs (AMD EPYC).", "PBEsol+U DFPT Γ-point phonons, permittivity and Born charges with their ground state (44 atoms, 32 k-points, 128-point k-mesh for the field's response in a reduced basis, spin-polarised): 92 min on 32 vCPUs (AMD EPYC).", "Together these used 222 vCPU-hours."]}}